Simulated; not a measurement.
{"formula": "TiFeIrAl", "space_group": "F-43m", "property": "second-order optical susceptibility", "method": {"name": "r²SCAN perturbation theory to third order, for the electrons at low frequency with the ions held", "program": "The DFT code, with our own scripts for the figures over directions", "known_error": "The error of these figures isn't known, since our tests against measurement counted no such run."}, "notes": ["The response has local fields but no excitons, and keeps r²SCAN's own gap, which is about 0.6 eV on its k-mesh, though a mesh can miss the band edges.", "A direction in square brackets is a lattice vector's.", "The values leave out spin–orbit coupling.", "The remaining notes are on the crystal's structure and ground state.", "In an intermetallic compound, boride, carbide or silicide of a transition metal, the gap in r²SCAN can be too wide as well as too narrow."], "caution": "Some of these results are doubtful; see the notes after them.", "values": {"powder_d_pm_per_V": null, "largest_d_with_pump_and_harmonic_polarised_alike_pm_per_V": null}, "structure": {"cell": {"a": 5.946}, "sites": [["Ti", "4a", 0, 0, 0], ["Fe", "4c", 0.25, 0.25, 0.25], ["Ir", "4d", 0.75, 0.75, 0.75], ["Al", "4b", 0.5, 0.5, 0.5]], "relaxed_in": "r²SCAN", "starting_structure": "a calculated one from the Open Quantum Materials Database"}, "ground_state": {"method": "r²SCAN", "program": "dft", "energy_above_hull_meV_per_atom": 0, "magnetic_order": "none"}, "notes_on_the_results": {"notes": ["This run failed a check, so its figures are only in these notes, as calculated, and aren't given as values. In r²SCAN the least direct gap is only 0.66 eV, under our limit of 0.7 eV, below which a response of third order depends strongly on the gap, and may not be converged.", "d = χ⁽²⁾/2 in pm/V, with x, y and z along a, b and c: d₁₄ = +16.1, and symmetry gives the rest.", "Kurtz and Perry's root mean square over orientations, as for a powder, is 13.6 pm/V. With the pump and its harmonic polarised alike, d reaches 18.6 pm/V, along [111].", "The electrons' refractive index at low frequency is 5.334. Miller's ratio, the powder's d over the cube of the mean susceptibility of 27.4, is 0.001 pm/V. The run bounds its own numerical error at 0.03 pm/V in an entry of d."]}, "run_times": {"this_property": ["r²SCAN DFPT Raman tensors and χ⁽²⁾ with their ground state (4 atoms, 6×6×6 k-mesh, 14×14×14 k-mesh for the density and further k-points of its own for the field's response): 70 s on 16 vCPUs (AMD EPYC)."]}}